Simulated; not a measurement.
{"formula": "Ca6Sn2ON", "space_group": "Fm-3m", "property": "relaxed structure and formation energy", "method": {"name": "r²SCAN", "program": "dft", "known_error": "On compounds other than oxides and halides in our tests, it missed measured formation enthalpies by 0.06 eV per atom and volumes by 1.6% on average. Its competing phases and elements may have used one too. Put on one zero, their energies agreed within 0.13 meV per atom in nine of ten, but about one magnetic run in fifty ended in another state."}, "notes": ["A learned potential took the relaxation's first steps, and DFT finished it. No distortion of lower symmetry was looked for, except any that an order of spins or orbitals brings, so the crystal may be unstable against one.", "The values with spin–orbit coupling rest on a further run, with no atom moved. All the others leave it out.", "The hull is built from a list of measured and predicted phases of these elements, in the same method. Most of those were relaxed by a learned potential and then loosely by DFT, which in a few left the potential's cell as it was.", "The states at the Fermi level are averaged over about 0.1 eV.", "Our list of phases has no other structure of this formula, so none was compared.", "The relaxed crystal is itself among the listed phases, one from the Materials Project."], "values": {"formation_energy_eV_per_atom": -1.397, "energy_above_hull_meV_per_atom": 0, "cohesive_energy_eV_per_atom": 4.06, "band_gap_eV": 0.0, "states_at_fermi_level_per_eV_per_atom": 0.47, "unenhanced_sommerfeld_coefficient_mJ_per_K2_per_mol_of_atoms": 1.11, "density_g_per_cm3": 3.7, "volume_Å3_per_atom": 22.79, "magnetic_order": "none", "formation_energy_with_spin_orbit_eV_per_atom": -1.4, "band_gap_with_spin_orbit_eV": 0.0, "states_at_fermi_level_with_spin_orbit_per_eV_per_atom": 0.43, "dimensions_of_bonding": 3, "is_polar": false, "nearest_neighbours_Å": {"Ca–N": 2.4, "Ca–O": 2.45, "Ca–Sn": 3.43}, "neighbours": {"Ca": "1 N at 2.40 Å, 1 O at 2.45 Å (N–Ca–O 180°), 8 Ca (4 at 3.40 and 4 at 3.46 Å) and 4 Sn at 3.43 Å", "Sn": "12 Ca at 3.43 Å [cuboctahedron]", "O": "6 Ca at 2.45 Å [OCa₆ octahedron]", "N": "6 Ca at 2.40 Å [NCa₆ octahedron]"}, "lowest_mixture_of_other_formulas": [{"formula": "Ca9Sn3N2", "space_group": "P-3m1", "share_of_atoms": 0.35, "formation_energy_eV_per_atom": -0.92, "structure_is_from": "Alexandria"}, {"formula": "Ca7Sn3N2", "space_group": "Cmmm", "share_of_atoms": 0.3, "formation_energy_eV_per_atom": -0.953, "structure_is_from": "Alexandria"}, {"formula": "Ca3SnO", "space_group": "Pm-3m", "share_of_atoms": 0.25, "formation_energy_eV_per_atom": -1.807, "structure_is_from": "the Materials Project"}, {"formula": "CaO", "space_group": "Fm-3m", "share_of_atoms": 0.1, "formation_energy_eV_per_atom": -3.219, "structure_is_from": "the Materials Project"}], "energy_above_that_mixture_meV_per_atom": -16}, "structure": {"cell": {"a": 9.696}, "sites": [["Ca", "24e", 0.2522, 0, 0], ["Sn", "8c", 0.25, 0.25, 0.25], ["O", "4a", 0, 0, 0], ["N", "4b", 0.5, 0.5, 0.5]], "relaxed_in": "r²SCAN", "before_relaxation": {"source": "a calculated one from the Materials Project", "space_group": "Fm-3m", "cell": {"a": 9.759}, "sites": [["Ca", "24e", 0.2524, 0, 0], ["Sn", "8c", 0.25, 0.25, 0.25], ["O", "4a", 0, 0, 0], ["N", "4b", 0.5, 0.5, 0.5]]}}, "notes_on_the_results": {"notes": ["The formation energy is relative to fcc Ca, grey Sn, O₂ molecules and N₂ molecules.", "No lower state came from starting with parallel or opposed spins."]}, "run_times": {"relaxation_and_ground_state": ["The learned potential PET-MAD, first guess at the structure, which DFT may not use (10 atoms): 8 s on 4 vCPUs (AMD EPYC).", "r²SCAN single point, 6 runs (10 atoms): from 8 s (6×6×6 k-mesh, light settings) to 22 s (432 k-points) on 4 vCPUs (AMD EPYC), summing to 80 s.", "r²SCAN single point, 2 runs (20 atoms, 108 k-points, spin-polarised, light settings): 12 s each on 16 vCPUs (AMD EPYC).", "r²SCAN relaxation (10 atoms, 6×6×6 k-mesh, 4 steps): 14 s on 4 vCPUs (AMD EPYC).", "r²SCAN single point with band energies (10 atoms, 6×6×6 k-mesh, bands at 45 k-points): 26 s on 4 vCPUs (AMD EPYC).", "r²SCAN single point with density of states (10 atoms, 5×5×5 k-mesh, 10×10×10 k-mesh for the density of states): 16 s on 4 vCPUs (AMD EPYC).", "r²SCAN+SOC single point with density of states (10 atoms, 5×5×5 k-mesh, 10×10×10 k-mesh for the density of states): 15 s on 16 vCPUs (AMD EPYC).", "Together these used 20 vCPU-minutes."]}}